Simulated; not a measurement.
{"formula": "LaRhSi2", "space_group": "Cmcm", "property": "optical response and colour of a metal", "method": {"name": "r²SCAN", "program": "dft", "known_error": "In our tests on 21 metals, its reflectance near 633 nm missed the measured one by 4 percentage points in the median, but by 19 to 28 in copper, TiN and AuAl₂, and in an earlier test by 38 in VN."}, "notes": ["The spectrum is that of independent particles, without local fields or spin–orbit coupling. The free electrons' damping isn't calculated, but taken as 0.1 eV. The transitions between bands are smeared by 0.1 eV, and their lifetimes, which would smooth peaks and dips, are left out.", "A reflectance is a flat surface's at normal incidence, and the colour is that of its mirror reflection in daylight. They and ε are means over polarisations. The film is free-standing and has that mean ε, and the sunlight is AM1.5G. The sphere is far smaller than the wavelength, and a value for a range is a mean over photon energy.", "r²SCAN misplaces the f levels of La, so the transitions from or to them are unreliable.", "The lowest plasmon is taken as the first energy at which ε₁ rises through zero with an ε₂ under 2, or under 5 if that zero is sharp. The strongest peak of energy loss can lie far higher. Over 8 eV ε₁ often grazes zero, so the plasmon can be many eV wide, and another zero could have counted. Its energy hasn't been tested against measurement."], "structure": {"cell": {"a": 4.339, "b": 16.952, "c": 4.204}, "sites": [["La", "4c", 0, 0.1058, 0.25], ["Rh", "4c", 0, 0.3192, 0.25], ["Si", "4c", 0, 0.4598, 0.25], ["Si", "4c", 0, 0.7505, 0.25]], "relaxed_in": "r²SCAN", "starting_structure": "a calculated one from the Open Quantum Materials Database"}, "values": {"unscreened_plasma_energy_of_free_electrons_eV": 4.63, "least_unscreened_plasma_energy_over_polarisations_eV": 2.71, "polarisation_of_plasmon_and_onset": "along c", "lowest_plasmon_eV": 15.4, "interband_onset_eV": null, "reflectance_percent": {"450 nm": 43, "550 nm": 47, "633 nm": 49, "650 nm": 49}, "permittivity_at_633_nm": {"ε1": 0.96, "ε2": 15}, "interband_ε2": {"0.5 eV": 47, "0.75 eV": 29, "1 eV": 22, "1.25 eV": 15, "1.5 eV": 13, "2 eV": 15, "3 eV": 10, "5 eV": 8.8}, "colour_CIELAB": {"L*": 74, "a*": -1, "b*": 4, "C*": 4}, "sunlight_absorbed_by_an_opaque_piece_percent": 45, "daylight_through_a_10_nm_film_percent": 31, "width_of_hyperbolic_range_eV": 0.0, "absorption_of_a_small_sphere_in_water_um2_per_um3": {"400 to 700 nm": 19, "700 to 1350 nm": 7.9}, "mean_interband_ε2_from_800_to_2500_nm": 24}, "ground_state": {"method": "r²SCAN", "program": "dft", "energy_above_hull_meV_per_atom": 5, "magnetic_order": "none"}, "notes_on_the_results": {"notes": ["The free electrons' plasma energy is 4.63 eV (5.0 along a, 2.7 along b and 5.6 along c). The plasmon is given for light polarised along c, where the crystal conducts best. That polarisation's ε₁ first rises through zero at 2.09 eV, but with an ε₂ of 13 that is too damped to count as a plasmon. The lowest zero that is sharp, or has little loss, is the plasmon at 15.40 eV.", "For light polarised along c, the ε₂ of the transitions between bands is already over 1 at 0.3 eV, the lowest energy that is looked at, so no onset is given. A clear window, in which it stays under 1 just above the plasmon, is looked for only where the plasmon lies under 5 eV.", "At 633 nm, by axis, ε is −0.18 + 13i along a, 4.1 + 20i along b and −1.0 + 14i along c. Depending on the polarisation, it reflects 46% along a, 51% along b and 49% along c, a contrast of 4 points by the unrounded values.", "The absorption of a small sphere of it in water has no strong, clear peak between 0.5 and 5 eV, but rises to 49 μm² per μm³ by 5 eV. The sphere's plasmon needs ε₁ near −3.5 and a small ε₂.", "From 4.61 eV to 6.26 eV, ε₁ is negative for one polarisation and positive for another, and that is the widest of several such stretches. But to count as hyperbolic it has to be larger in size than ε₂ in both, and no such range is 0.05 eV wide. Within that stretch it comes nearest at 5.68 eV, where ε is 1.5 + 9.6i along a, −0.28 + 7.4i along b and −0.99 + 7.8i along c."]}, "run_times": {"this_property": ["r²SCAN single point with independent-particle optics (8 atoms, 384 k-points, 80 empty bands): 12 min on 4 vCPUs (AMD EPYC)."]}}